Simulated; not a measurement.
{"fragment": "HCl", "formula": "HCl", "covered_by": "N*, 9 in the cell, or 8.0 a nm²", "face": "Mo(110)", "about": "Part of a network of reactions for the thermal atomic layer deposition of Mo on itself. The slab was cut from the crystal at rev-vdW-DF2's lattice (a = 3.149 Å), and is 6.7 Å thick, with its lowest 50% of atoms held. In rev-vdW-DF2's tests of this slab with Cl, CO and an adatom, a finer k-mesh than the energies' moved an energy of adsorption by up to 0.03 eV (1.5%), a wider cell (where the site was the same) by 0.02 eV (0.8%), and more held layers by 0.02 eV (0.9%), where the percentages are of those energies' mean size. ", "method": "Plane-wave PAW DFT in our DFT code. rev-vdW-DF2 made the structures and vibrations, from starts that learned potentials proposed, and r²SCAN+rVV10, optB88-vdW and RPBE are single points on those structures. optB88-vdW is close kin to rev-vdW-DF2, so their agreement shows little. RPBE has no dispersion, so it binds large fragments too weakly, to the slab and to each other. A star marks what is adsorbed. Energies are electronic, with no zero-point energy unless they say so. PET-MAD ran with D3 dispersion. The slab is Mo64, with its lowest 32 atoms held, in a cell of 1.12 nm² by 22.5 Å, with a dipole correction. Its k-mesh is 2×2 shifted for structures and 3×3 for energies, which are extrapolated from a Gaussian smearing of 0.2 eV. Each energy had a search for lower electronic states. rev-vdW-DF2's also tested for a magnet, and the other methods have spin only where it found one. In a bond or a structure the slab's atoms are marked (s) and the layer's (l), and z is from the slab's highest atom under the layer alone. Atoms count as bonded within 1.22 times the sum of their covalent radii plus 0.1 Å, and hollows of different stacking aren't told apart. Wavenumbers are with the slab held still, so by the reduced mass the stretch of a bond to one of its atoms is too low, by up to about half where that atom is much the lighter. The layer is held still too, so the stretch of a heavy atom's bond to one of its light atoms can be several times too low. The layer's copies are spectators, and whatever the equation names is added to them. Every structure has that same count, which stay whole on the slab but are arranged anew, and its energy is taken against the layer alone, as its own search arranged it, which needn't be the lowest way. What is added can squeeze the spectators into the rest of a small cell, which can cost more than on a wide face at this coverage. Only a metal atom that is added, bare or in a complex, may bond to spectators, and not if one of its ligands is their like. Any other bond to one counts as another species, and so as another step. Whether such a layer would form, or last at a process's temperature, isn't tested here.", "the_layer_alone_in_rev-vdW-DF2": {"copies_by_their_bonds": {"N to 3 Mo": 6, "N to 4 Mo": 3}}, "known_errors": ["Against 9 binding energies of H, O and small molecules on Ru, Rh and Ir, derived from measurements, the mean absolute error was 0.33 eV (29% of the mean size) in rev-vdW-DF2, 0.49 (43%) in r²SCAN+rVV10, 0.33 (29%) in optB88-vdW and 0.29 (25%) in RPBE. In rev-vdW-DF2, all of them were too strong. RPBE's error is mostly that of NH₃ and two alkanes, which it binds too weakly or not at all. In rev-vdW-DF2, 7 differences between them of over 0.2 eV (0.61 on average) were 25% off, and 100% had the right sign. So rev-vdW-DF2 missed our pass mark (0.2 eV and 25%, with differences under 50% off and 85% right in sign). Trends between faces are barely tested. No measured case had a halogen, a precursor or a large ligand, or was on Mo or a compound.", "That check is of clean faces. Among spectators only two values were checked, water's binding among O on Ru and CO's barrier to burning among O on Rh (with 0.44 of a layer, against the measured 0.5), and the mean absolute error was 0.18 eV (20% of the mean size) in rev-vdW-DF2, 0.33 (37%) in r²SCAN+rVV10, 0.18 (21%) in optB88-vdW and 0.27 (30%) in RPBE. These are too few for a pass.", "A lower arrangement may exist. A fragment that is no step's reactant has seldom had such a start.", "Of 161 random states and tops on covered faces, a search twice as long from another seed found one lower by over 0.1 eV for 29 (18%), by 1.12 eV at most, and only a higher one for 25. It found one for 1 of the 2 that had none.", "In 14 random cases with no spin in the narrower cells, VASP's r²SCAN+rVV10 gave the saddles' heights over their two ends within 0.008 eV of this program's on average (1.0% of their mean size), and 0.04 eV at worst."], "search": "The learned potential PET-MAD relaxed 56 starts, and then 32 changes to the lowest. One more had DFT's state on the clean face, held while the spectators settled. Some were set aside, as it bonded to a spectator (20 starts); it broke up (6 starts). Another learned potential relaxed the lowest again. DFT relaxed 6 of the proposed structures.", "reaction": "HCl(g) → HCl*", "its_energy_eV": {"covered": {"rev-vdW-DF2": -0.31, "r²SCAN+rVV10": -0.38, "optB88-vdW": -0.35, "RPBE": 0.07, "range": "0.45 eV, 162% of their mean size (0.07 eV without RPBE)", "signs": "differ, but only by RPBE's"}, "clean": {"rev-vdW-DF2": -0.36, "r²SCAN+rVV10": -0.43, "optB88-vdW": -0.37, "RPBE": 0.06}}, "rise_from_the_clean_face_eV": {"rev-vdW-DF2": 0.05, "r²SCAN+rVV10": 0.06, "optB88-vdW": 0.02, "RPBE": 0.01, "range": "0.05 eV, of values near zero (0.04 eV without RPBE)", "signs": "too near zero to tell"}, "in_rev-vdW-DF2": {"bonded": "no bond to the slab", "bonded_on_the_clean_face": "Cl to 1 Mo", "bonds_to_the_slab_Å": "none, and the nearest contact is 2.89 Å", "own_bonds_Å": {"Cl1–H2": 1.32}, "bader_charge_e": -0.01, "bader_charges_e": {"Cl1": -0.35, "H2": 0.34}, "work_function_eV": {"the_layer_alone": 5.47, "with_it": 5.63}, "wavenumbers_cm-1": "30 42 81 440 489 2376", "to_the_nearest_spectators_Å": ["H2–N(l) 1.86", "Cl1–N(l) 3.51", "Cl1–N(l) 3.68"], "structure_Å": "Cl1 0.00 0.00 3.16; H2 -1.11 0.29 2.50; N(l) -2.19 0.48 1.00; N(l) 1.52 -2.28 0.96; N(l) -0.33 2.92 0.95"}, "notes": ["HCl* is bound differently on the clean face (Cl to 1 Mo), so the two faces' values are of unlike states."], "doubts": ["Some of these results are doubtful; see the notes after them."], "notes_on_the_results": {"doubts": ["In rev-vdW-DF2 2 of 6 starts of HCl* didn't stay as they were. The lowest of those became Cl* + H*, 1.63 eV below the given state, which may be short-lived.", "In rev-vdW-DF2 4 of 5 starts of HCl* on the clean face didn't stay as they were. The lowest of those became Cl* + H*, 2.54 eV below the given state, which may be short-lived."]}, "run_times": ["a search for a fragment's layers with the learned potential PET-MAD (86 atoms): 2,232 s on 16 vCPUs (AMD EPYC).", "anneals by molecular dynamics, and relaxations with a learned potential, and not DFT (73 atoms): 90 s on one shared H100.", "relaxations with a learned potential, and not DFT, 2 runs (73 to 75 atoms): 1 to 2 s each on one shared H100.", "rev-vdW-DF2 relaxation of a slab in our DFT code, 11 runs (73 to 75 atoms): 52 to 429 s each on 16 vCPUs (AMD EPYC, Intel Xeon).", "rev-vdW-DF2 single point on a slab in our DFT code, with a search for lower electronic states, 3 runs (73 to 75 atoms): 69 to 414 s each on 16 vCPUs (AMD EPYC, Intel Xeon).", "a search for a fragment's poses with the learned potential PET-MAD (66 atoms): 84 s on 16 vCPUs (AMD EPYC).", "a search for a fragment's poses among spectators with the learned potential PET-MAD (75 atoms): 227 s on 16 vCPUs (AMD EPYC).", "a search for spectators' places around a held fragment with the learned potential PET-MAD (75 atoms): 135 s on 16 vCPUs (Intel Xeon).", "r²SCAN+rVV10 single point on a slab in our DFT code, with a search for lower electronic states, 2 runs (73 to 75 atoms): 105 to 211 s each on 16 vCPUs (AMD EPYC, Intel Xeon).", "optB88-vdW single point on a slab in our DFT code, with a search for lower electronic states, 2 runs (73 to 75 atoms): 43 to 50 s each on 16 vCPUs (AMD EPYC).", "RPBE single point on a slab in our DFT code, with a search for lower electronic states, 2 runs (73 to 75 atoms): 35 to 53 s each on 16 vCPUs (AMD EPYC).", "rev-vdW-DF2 force constants of an adsorbate by finite differences in our DFT code (75 atoms): 474 s on 16 vCPUs (Intel Xeon)."]}